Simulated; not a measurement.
{"formula": "KSbCl6", "space_group": "C2/c", "property": "lattice thermal conductivity", "of": {"temperature_K": 600}, "method": {"name": "the phonons' Boltzmann equation with three-phonon, four-phonon and isotope scattering, and wave-like tunnelling between branches, on forces from r²SCAN+rVV10", "program": "The DFT code, phono3py 4.13 and FourPhonon 1.3, with our own scripts for the force constants", "known_error": "In our tests near 300 K, some in PBEsol, crystals that were too anharmonic for this method or had imaginary modes came out at 0.3 to 4 times the measured value."}, "notes": ["The crystal is taken as perfectly ordered, and any mixing of its elements on one kind of site, as in a solid solution, would usually lower the conductivity, and greatly if their masses differ widely.", "An element's sites are numbered in the order in which the structure lists them.", "Wavevectors q are in the reciprocal axes of the conventional cell.", "The values leave out spin–orbit coupling.", "The remaining notes are on the crystal's structure and ground state.", "The gap of a halide in r²SCAN+rVV10 is typically 25 to 35% too narrow, by our tests."], "caution": "Some of these results are doubtful; see the notes after them.", "values": {"conductivity_W_per_m_K": null}, "structure": {"cell": {"a": 9.74, "b": 9.008, "c": 10.451, "beta": 90.98}, "sites": [["K", "4e", 0, 0.5242, 0.25], ["Sb", "4c", 0.25, 0.25, 0], ["Cl", "8f", 0.0188, 0.1922, 0.9422], ["Cl", "8f", 0.1962, 0.2286, 0.2223], ["Cl", "8f", 0.1938, 0.4906, 0.5025]], "relaxed_in": "r²SCAN+rVV10", "starting_structure": "a calculated one from the Alexandria database"}, "ground_state": {"method": "r²SCAN+rVV10", "program": "dft", "energy_above_hull_meV_per_atom": 0, "magnetic_order": "none"}, "notes_on_the_results": {"notes": ["The conductivity isn't settled, since at 600 K the calculated widths of its phonons are on average 23.7% of their frequencies, counting none as over 100%, and we trust this perturbation theory only up to 8%. Without four-phonon scattering, whose calculated rates are unsure once they are so high, the mean width would be 10.3%. The fitted force constants give no imaginary phonon.", "The solution itself came to 0.28 W/(m K), as a mean over directions. That and the figures below may be far off, and count as no values. In our tests, crystals that were too anharmonic mostly came out at 0.4 to 0.9 times their measured conductivities, but CuI at 4 times. The force constants were fitted to the forces in 86 randomly displaced supercells, with Born charges found by perturbation theory with r²SCAN.", "By direction, the solution came to 0.31 W/(m K) along a, 0.25 along b and 0.29 along c.", "The heat capacity is 1.42 MJ/(m³ K). In displacements as large as classical thermal motion's, the cubic forces are 26% of the harmonic ones. The strongest bonds set that figure, which says little of a loosely held atom. Over all the modes, most of which carry little heat, the phonons' widths are on average 23.7% of their frequencies, and would be 10.3% without four-phonon scattering. Four-phonon collisions make 49% of the scattering of those that carry the heat.", "Half of the heat is carried by phonons below 23 cm⁻¹, and nine tenths below 176, in a spectrum that reaches 360 and whose widest gap runs from 198 to 270. Half is carried by free paths of over 1.3 nm, in modes that hold 0.97% of the heat capacity. Half is carried by phonons that are faster than 1.3 km/s, and half by those that live longer than 1.0 ps. These medians follow whichever modes still carry the heat, so more scattering can raise them.", "By frequency, in steps of 50 cm⁻¹ from zero, the shares of the heat are 77, 9, 4, 3, 0, 3 and 4%, with 1% above 350. By branch, counted from the lowest at each wavevector, the first 6 carry 21, 25, 14, 8, 4 and 2%, and the other 42 together 26%.", "These are the 8 modes with the largest shares of the heat on this mesh of 490 wavevectors, each with its number of equivalent wavevectors, its frequency, speed and lifetime, and their joint share: branch 3 at q = (1/7, 1/7, 0), ×4, 20 cm⁻¹, 2.5 km/s, 3.0 ps, 3.3%; branch 3 at q = (0, 0, 1/5), ×2, 17 cm⁻¹, 2.7 km/s, 2.5 ps, 2.4%; branch 3 at q = (1/7, 0, 0), ×2, 13 cm⁻¹, 2.6 km/s, 3.7 ps, 2.3%; branch 2 at q = (0, 1/7, 0), ×2, 10 cm⁻¹, 1.8 km/s, 6.7 ps, 2.2%; branch 2 at q = (1/7, 1/7, 0), ×4, 10 cm⁻¹, 1.5 km/s, 5.3 ps, 2.1%; branch 2 at q = (0, 0, 1/5), ×2, 9 cm⁻¹, 1.4 km/s, 7.3 ps, 2.0%; branch 2 at q = (1/7, 0, 0), ×2, 9 cm⁻¹, 1.8 km/s, 6.3 ps, 1.9%; branch 2 at q = (0, 1/7, 1/5), ×4, 14 cm⁻¹, 1.7 km/s, 3.0 ps, 1.7%. The modes nearest Γ also stand for the longer waves that the mesh misses, so their shares, and those of the lowest frequencies, depend on the mesh. The four-phonon rates are sampled at random, so the lifetime and share of a mode that is scattered mostly that way can be far off.", "It would be 38% higher without four-phonon scattering, the same with one isotope of each element, and the same by relaxation times, which treat every collision as resisting the flow. Tunnelling between modes gives 78% of it, or 0.22 W/(m K), which is left out of the shares of the heat above. Our own correction for the longest sound waves, which phono3py's mesh samples poorly, gives 3% of the conductivity. In grains of 100 nm, whose walls scatter every phonon, it is 0.28 W/(m K), or 100% as much. That includes 0.22 W/(m K) of tunnelling, which was calculated again with the walls' scattering added to the modes' widths. Of the heat in those grains, tunnelling aside, half is carried below 24 cm⁻¹ and nine tenths below 178, and the lowest three branches carry 60%. With tunnelling, the conductivity within such a grain is 0.30 W/(m K) along a, 0.25 along b and 0.29 along c. Tunnelling isn't calculated again for the mean values without four-phonon scattering and with one isotope of each element, but is held at 0.22 W/(m K).", "By the fitted force constants, the lowest optical mode at Γ is 24 cm⁻¹, with 96% of its kinetic energy on Cl (47% on Cl2 and 43% on Cl1); and the lowest mode of the waves that double the cell, at q = (0, 0, 1/2), is 17 cm⁻¹, with 63% of its kinetic energy on Cl (24% on Cl2 and 24% on Cl1), 24% on Sb and 12% on K. Under 40 cm⁻¹ the fit can be off by tens of cm⁻¹, and can hide a weak instability. A mode can be low because its atoms are heavy, so these shares needn't show which atom is held most loosely.", "At 600 K its phonons are strongly damped. Heat then also shifts their frequencies, which is left out, and can change the value by a third or more.", "A separate calculation of its harmonic spectrum, by frozen waves, found no imaginary mode at its own wavevectors.", "The remaining notes are on the crystal's structure and ground state.", "The crystal's relaxation moved far from the starting structure."]}, "run_times": {"this_property": ["Drawing of randomly displaced supercells: 2 s on 4 vCPUs (AMD EPYC).", "r²SCAN+rVV10 single point, 78 runs: from 7 s (48 atoms, 4 k-points) to 35 s (80 atoms, 6 k-points) on 16 vCPUs (Intel Xeon), summing to 17 min.", "r²SCAN+rVV10 single point, 12 runs (48 atoms, 2 k-points): 14 to 22 s each on 4 vCPUs (Intel Xeon), summing to 3.6 min.", "r²SCAN DFPT permittivity and Born charges with their ground state (16 atoms, 32 k-points, further k-points of its own for the field's response): 24 s on 16 vCPUs (Intel Xeon).", "phono3py and FourPhonon, phonon Boltzmann transport with three-phonon scattering and randomly sampled four-phonon processes, after a fit of force constants to given forces (16 atoms, 490 three-phonon q-points): 5.0 min on 16 vCPUs (AMD EPYC).", "Together these used 6.2 vCPU-hours."]}}